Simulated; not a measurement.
{"formula": "YbCd6", "space_group": "I23", "property": "sound speeds, the Debye temperature, and rough estimates of the thermal conductivity", "method": {"name": "Christoffel's equation for sound, starting from the crystal as relaxed in r²SCAN+D3", "program": "dft", "in_general": "The elastic constants, from strained cells in the ground state's own method, give the speeds and the Debye temperature. Cahill's model gives the conductivity of a glass, and Slack's formula a rough one for the crystal, with no scattering calculated and the anharmonicity guessed from Poisson's ratio. In our test on 51 measured crystals, with r²SCAN's elastic constants, Slack's was typically off by a factor of 2.6, either way. The ground state's own program gives the stresses. Our own scripts fit the elastic constants to them, and apply the published formulas.", "caveats": ["In the real crystal, the Cd₄ tetrahedron at the centre of each cluster takes several orientations at random. Here they all have the same idealised one, with corners on the threefold axes."]}, "caution": "Some of these results are doubtful; see the notes after them.", "values": {"longitudinal_sound_speed_of_a_polycrystal_in_km/s": null, "shear_sound_speed_of_a_polycrystal_in_km/s": null, "Debye_mean_of_the_sound_speeds_in_km/s": null, "highest_sound_speed_in_any_direction_in_km/s": null, "lowest_sound_speed_in_any_direction_in_km/s": null, "acoustic_impedance_of_a_polycrystal_in_MRayl": null, "Debye_temperature_from_the_elastic_constants_in_K": null, "least_lattice_thermal_conductivity_at_300_K_by_Cahill's_model_in_W/(m_K)": null, "lattice_thermal_conductivity_at_300_K_by_Slack's_formula_in_W/(m_K)": null}, "structure": {"cell": {"a": 15.462}, "sites": [["Yb", "24f", -0.0018, 0.1879, 0.3003], ["Cd", "24f", -0.0003, 0.239, 0.0928], ["Cd", "8c", 0.4342, 0.4342, 0.4342], ["Cd", "24f", 0.2001, 0.1171, 0.3396], ["Cd", "8c", 0.1574, 0.1574, 0.1574], ["Cd", "24f", -0.0013, 0.4042, 0.3439], ["Cd", "12d", 0.4067, 0, 0], ["Cd", "8c", 0.8288, 0.8288, 0.8288], ["Cd", "24f", 0.7994, 0.8838, 0.655], ["Cd", "12e", 0.1875, 0, 0.5]], "relaxed_in": "r²SCAN+D3", "starting_structure": "one of 1971 from the Crystallography Open Database, in which we moved one misplaced Cd site"}, "notes_on_the_results": {"notes": ["Sound, from the elastic constants by the DFT code's r²SCAN+D3: there are no speeds to give.", "Stiffness: a strain of about 2% moves atoms by up to 0.71 Å, too far for the stresses to be taken as linear in it, so there are no reliable elastic constants. The crystal is very soft along that motion, or unstable. Atoms of the site Cd2 move furthest, one of them roughly along [110], under the strain ε₃ = −2%, ε₆ = +3%.", "A linear fit to the stresses all the same gives, in GPa, C₁₁ = 108, C₁₂ = 39.3, C₄₄ = 20.8 (atoms relaxed under strains of about 2%). Hill's mean of those gives a bulk modulus of 62.0 GPa and a shear modulus of 25.4 GPa. These numbers may be far off, and don't count as results."]}, "run_times": {"this_calculation": ["r²SCAN+D3 relaxation in a fixed cell for the elastic constants, 2 runs (84 atoms, 4×4×4 k-mesh): 4.0 h (9 steps) and 7.9 h (10 steps) on 32 vCPUs."]}}